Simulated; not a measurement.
{"formula": "ZrP2O7", "space_group": "Pa-3", "property": "electric field gradients and quadrupole couplings", "method": {"name": "r²SCAN", "program": "dft", "known_error": "In our tests on 74 crystals, 83 quadrupole couplings of various elements lay typically 10% from the measured ones, and within 25% four times in five, though small ones can be far off."}, "notes": ["The gradients are for atoms at rest. Vzz is the tensor's principal value of largest size. A coupling is the size of eQVzz/h, for the isotope's tabulated quadrupole moment Q (Stone, IAEA, INDC(NDS)-0833, 2021). A site's number counts its element's sites in the structure's order.", "The remaining notes are on the crystal's structure and ground state.", "A real form can lie above another if it is made at high pressure or temperature. DFT can also misrank two forms, as r²SCAN puts rutile above anatase, and hcp Co above bcc.", "The gap in r²SCAN is typically 20 to 30% too narrow, by our tests."], "values": {"sites": {"Zr": {"Vzz_1e21_V_per_m2": 0.51, "asymmetry": 0.0, "isotope": "91Zr", "quadrupole_coupling_size_MHz": 2.17, "highest_NQR_line_MHz": 0.65}, "P": {"Vzz_1e21_V_per_m2": 5.5, "asymmetry": 0.0}, "O1": {"Vzz_1e21_V_per_m2": 16.1, "asymmetry": 0.0, "Vzz_axis": "along ⟨111⟩ (towards a neighbouring P)", "isotope": "17O", "quadrupole_coupling_size_MHz": 9.95, "highest_NQR_line_MHz": 2.99}, "O2": {"Vzz_1e21_V_per_m2": 9.59, "asymmetry": 0.05, "Vzz_axis": "towards a neighbouring P", "isotope": "17O", "quadrupole_coupling_size_MHz": 5.94, "highest_NQR_line_MHz": 1.78}}}, "structure": {"cell": {"a": 8.469}, "sites": [["Zr", "4a", 0, 0, 0], ["P", "8c", 0.3928, 0.3928, 0.3928], ["O", "4b", 0.5, 0.5, 0.5], ["O", "24d", 0.0572, 0.7241, 0.4217]], "relaxed_in": "r²SCAN", "starting_structure": "a calculated one from the Materials Project"}, "ground_state": {"method": "r²SCAN", "program": "dft", "energy_above_hull_meV_per_atom": 18, "magnetic_order": "none"}, "notes_on_the_results": {"notes": ["By Löwdin's projections, O1's p orbital along the axis of Vzz holds 1.49 electrons, and the two across it 1.85 each on average; O2's p orbital along the axis of Vzz holds 1.55 electrons, and the two across it 1.78 each on average. These counts move charge from anions to cations, so they compare only between sites with like neighbours, and to about 0.03 electron. In our tests such counts followed large changes of a gradient, but not always those of about 10%.", "The remaining notes are on the crystal's structure and ground state.", "The crystal lies 18 meV per atom above another structure of this formula, one built by analogy with a form of HfP₂O₇, in space group P2_1/c."]}, "run_times": {"this_property": ["r²SCAN single point with electric field gradients (40 atoms, 5×5×5 k-mesh): 9 s on 16 vCPUs (AMD EPYC).", "r²SCAN single point (40 atoms, 5×5×5 k-mesh): 14 s on 16 vCPUs (AMD EPYC).", "Together these used 6.1 vCPU-minutes."]}}